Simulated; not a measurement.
{"formula": "FePt5Ag2", "space_group": "I4/mmm", "property": "optical response and colour of a metal", "method": {"name": "r²SCAN", "program": "dft", "known_error": "In our tests on 21 metals, its reflectance near 633 nm missed the measured one by 4 percentage points in the median, but by 19 to 28 in copper, TiN and AuAl₂, and in an earlier test by 38 in VN."}, "notes": ["The spectrum is that of independent particles, without local fields or spin–orbit coupling. The free electrons' damping isn't calculated, but taken as 0.1 eV. The transitions between bands are smeared by 0.1 eV, and their lifetimes, which would smooth peaks and dips, are left out.", "A reflectance is a flat surface's at normal incidence, and the colour is that of its mirror reflection in daylight. They and ε are means over polarisations. The film is free-standing and has that mean ε, and the sunlight is AM1.5G. The sphere is far smaller than the wavelength, and a value for a range is a mean over photon energy.", "r²SCAN puts the filled d bands of Ag too high, so any transitions from them begin too low, in a true metal by some tenths of an eV. These are the figures of the magnetic order that is given, and can change much with that order. The plasma energy and colour can be far off if the moments are false.", "The lowest plasmon is taken as the first energy at which ε₁ rises through zero with an ε₂ under 2, or under 5 if that zero is sharp.", "The remaining notes are on the crystal's structure and ground state.", "r²SCAN puts the magnetic metals Cr, Fe and Co too low in energy beside many of their compounds, so one that has been made can seem unstable, most of all where that element is among its competing phases.", "r²SCAN can give a metal moments that are too large, or that the real one lacks, and can choose the wrong order."], "structure": {"cell": {"a": 3.953, "c": 15.793}, "sites": [["Fe", "2a", 0, 0, 0], ["Pt", "2b", 0, 0, 0.5], ["Pt", "8g", 0, 0.5, 0.1169], ["Ag", "4e", 0, 0, 0.2505]], "relaxed_in": "r²SCAN", "starting_structure": "a calculated one from the Alexandria database"}, "values": {"unscreened_plasma_energy_of_free_electrons_eV": 4.46, "least_unscreened_plasma_energy_over_polarisations_eV": 3.89, "polarisation_of_plasmon_and_onset": "across c", "lowest_plasmon_eV": null, "interband_onset_eV": null, "reflectance_percent": {"450 nm": 66, "550 nm": 67, "633 nm": 68, "650 nm": 68}, "permittivity_at_633_nm": {"ε1": -13, "ε2": 28}, "interband_ε2": {"0.5 eV": 103, "0.75 eV": 65, "1 eV": 70, "1.25 eV": 53, "1.5 eV": 37, "2 eV": 27, "3 eV": 13, "5 eV": 5.0}, "plasmonic_quality_−ε1/ε2_at_633_nm": 0.44, "colour_CIELAB": {"L*": 85, "a*": 0, "b*": 1, "C*": 1}, "sunlight_absorbed_by_an_opaque_piece_percent": 31, "daylight_through_a_10_nm_film_percent": 16, "width_of_hyperbolic_range_eV": 0.0, "absorption_of_a_small_sphere_in_water_um2_per_um3": {"400 to 700 nm": 12, "700 to 1350 nm": 3.1}, "mean_interband_ε2_from_800_to_2500_nm": 63}, "ground_state": {"method": "r²SCAN", "program": "dft", "energy_above_hull_meV_per_atom": 41, "magnetic_order": "ferromagnetic"}, "notes_on_the_results": {"notes": ["The free electrons' plasma energy is 4.46 eV (4.7 across c and 3.9 along c). The plasmon is given for light polarised across c, where the crystal conducts best. That polarisation's ε₁ first rises through zero at 6.87 eV, but with an ε₂ of 3.9 that is too damped to count as a plasmon. With such a loss a zero counts only if its width is under a fifth of its energy, and this one's width is more than that energy. That polarisation has no plasmon up to 24 eV.", "For light polarised across c, the ε₂ of the transitions between bands is already over 1 at 0.3 eV, the lowest energy that is looked at, so no onset is given.", "The absorption of a small sphere of it in water has no strong, clear peak between 0.5 and 5 eV, but rises to 102 μm² per μm³ by 5 eV. The sphere's plasmon needs ε₁ near −3.5 and a small ε₂.", "From 0.77 eV to 1.05 eV, ε₁ is negative for one polarisation and positive for another, and that is the widest of several such stretches. But to count as hyperbolic it has to be larger in size than ε₂ in both, and no such range is 0.05 eV wide. Within that stretch it comes nearest at 0.85 eV, where ε is −7.8 + 65i across c and 7.9 + 67i along c."]}, "run_times": {"this_property": ["r²SCAN single point with independent-particle optics (8 atoms, 784 k-points, 392-point k-mesh for the optics, 144 bands, k·p interpolation between the k-points, spin-polarised): 2.5 min on 4 vCPUs (AMD EPYC)."]}}